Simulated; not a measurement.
{"title": "Infrared bands before and after a step. Cl* + H* → HCl(g), at two neighbouring top atoms (Si–Cl and Si–H) on otherwise H-covered 4H-SiC(0001)", "sort": "recombinative desorption", "process": "epitaxy on 4H-SiC from the vapour, or its doping, pretreatment or contamination", "equation": "Cl* + H* → HCl(g)", "surface": "H-covered 4H-SiC(0001): the face that ends in Si. Each dangling bond bears H, except at the reacting site. The site is two neighbouring top atoms (Si and Si), of which the first bears Cl and the second H. In the equation, * marks a group on the surface.", "series": [{"series": "recombinative desorption, as the reaction changes (crystal: 4H-SiC; face: (0001); cover of the other sites: H; site: two neighbouring top atoms)", "what_changes": "the reaction", "here": "Cl* + H* → HCl(g), at two neighbouring top atoms (Si–Cl and Si–H)"}, {"series": "recombinative desorption, as the crystal changes (reaction: Cl* + H* → HCl(g); face: (0001); cover of the other sites: H; site: two neighbouring top atoms)", "what_changes": "the crystal", "here": "4H-SiC, at two neighbouring top atoms (Si–Cl and Si–H)"}, {"series": "recombinative desorption, as the face changes (reaction: Cl* + H* → HCl(g); crystal: 4H-SiC; cover of the other sites: H)", "what_changes": "the face", "here": "(0001), at two neighbouring top atoms (Si–Cl and Si–H)"}], "method": {"structures": "The slab has 8 atomic layers, and was built at the bulk's r²SCAN+rVV10 lattice constants. Its lowest two layers are held, as is the underside's ending of H. The top's reconstruction and cover were chosen, and weren't tested against others. A learned potential (or in a few steps a rule) proposed the step's product, and r²SCAN+rVV10 in our DFT code relaxed it and the surface before the step. Lower forms may exist. The periodic cell is 10.65 by 10.65 Å at 120°, with about 10 Å of vacuum along z. For this record each method relaxed all but the 36 held atoms again, in that same cell, by our quasi-Newton optimiser on VASP's forces, to 0.015 eV/Å unless a doubt says otherwise.", "dft": "Plane-wave PAW DFT in VASP 6.6.1, with a cutoff of 520 eV, a 2×2 mesh of k-points shifted from Γ by 0.5 and 0.5 of a step, Gaussian smearing of 0.02 eV, a dipole correction, and no spin unless a note says so. A value is r²SCAN+rVV10's unless it names another method.", "vibrations": "Each method's force constants are from central differences of its forces, at ±0.03 Å, or ±0.015 Å for an H on C, N, O, F or another H. Only the atoms whose positions are listed move: the added and the reacting groups, some other groups whose bond to H the step stretches, shortens or turns, and some of the atoms that hold them. The others are held in place, and atoms that a translation of the slab relates share their constants.", "bands": "A band gathers nearby modes with one assignment, and gives their summed intensity and their mean wavenumber, weighted by the intensities of r²SCAN+rVV10's modes. Another method's modes, and those with every moving H replaced by D, are matched by overlap, and left out where that is poor. Modes under 300 cm⁻¹ aren't given, nor the slab's own, nor most that are dark because like groups move out of phase. A band's coupling is the kinetic energy that the held neighbours would have as free masses, as a share of its own. It's stated from 4%, where the band is less sure, and the band is left out from 8%, or from 30% for a ligand's own motion. Some that are given still lie among the slab's own phonons, and would mix with them.", "assignments": "Our code makes the assignments, by each bond's share of the potential energy and the bends' kinetic energies. Shares are rough for bends, and for bonds in a ring or a bridge, so a name with a share under half is unsure too. “On” lists a group's bonded neighbours, and a dash says nothing of a bond's order. A force constant is the Cartesian one between the bond's two atoms, along the bond, and not a valence one.", "intensities": "An intensity is the usual double-harmonic one, per mole of cells, for only the named directions of the field. The normal one is from the slope of the whole cell's dipole, so it includes the slab's screening, and is that for a field in the vacuum. That slope is found from the forces in fields of ±0.1 V/Å. The in-plane one sums both directions, from PBEsol's Born charges by perturbation theory, with no dipole correction. These are rough on so few k-points, and what their sum misses zero by is taken off the slab's own heavy atoms. ", "anharmonicity": "“With anharmonicity” is an estimate for stretches of H, which takes each bond as a Morse oscillator whose exponent is from DFT's forces at ±0.06 Å, with one exponent for all of a carbon's H. It's rough for hydrogen-bonded groups."}, "known_errors": ["Against 31 measured bands of groups on semiconductors, r²SCAN+rVV10's wavenumbers (with anharmonicity for stretches of H, and otherwise harmonic) are a median 0.6% off, or 12 cm⁻¹, with 12 too high. 30 are within 6%, and the worst is 7% off. Of 23 differences of 20 cm⁻¹ or more between like bands, 23 have the right sign, and their median error is 30%. That passed our marks, which were a median of 2.5%, nine in ten within 6%, four signs in five, and differences to 50%.", "Intensities weren't checked on surfaces. In 21 measured bands of 8 small gases, r²SCAN+rVV10's are a median 18% off, and lie between 0.7 and 1.6 times the measured ones, which are themselves unsure by 10 to 20%.", "On 10 structures, letting one more shell of atoms move moved the bands above 1200 cm⁻¹ by a median of under 0.1% (at most 0.9%), and moved or split the lower ones by a median 0.7% (at most 7.4%). The former's intensities of over 10 km/mol changed by a median of under 1% (at most 87%).", "On 10 structures, a cutoff of 800 eV with finer grids (or on a metal a finer k-mesh and semicore shells) moved the bands above 1200 cm⁻¹ by a median 0.4% (at most 0.9%), and moved or split the lower ones by a median 0.2% (at most 2.1%). The former's intensities of over 10 km/mol changed by a median 3% (at most 25%).", "Wavenumbers are unscaled, and are for this one structure at rest, with its periodic images moving in phase. Overtones, Fermi resonances, line widths, temperature, other conformers and sites, and coupling to groups that are held are all left out."], "before_the_step": {"moving_atoms": "Si₂HCl", "modes_given": "3 of 12", "bands": [{"assignment": "Si–H stretch of SiH on three C", "at": "Si1", "modes": 1, "harmonic_per_cm": {"r²SCAN+rVV10": 2193, "rev-vdW-DF2": 2125, "PBEsol": 2123}, "with_anharmonicity_per_cm": 2116, "harmonic_with_D_per_cm": 1577, "in_plane_intensity_km_per_mol": {"PBEsol": 0.1}, "bond_Å": {"r²SCAN+rVV10": 1.487, "rev-vdW-DF2": 1.499, "PBEsol": 1.502}, "force_constant_eV_per_Å2": 16.0}, {"assignment": "bend of SiH on three C", "at": "Si1", "coupling_percent": 5, "modes": 2, "harmonic_per_cm": {"r²SCAN+rVV10": 792, "rev-vdW-DF2": 763, "PBEsol": 739}, "range_per_cm": [784, 801], "harmonic_with_D_per_cm": 596, "normal_intensity_km_per_mol": {"r²SCAN+rVV10": 0.0, "rev-vdW-DF2": 0.0, "PBEsol": 0.0}}], "strongest_left_out_for_their_coupling": ["Si–Cl stretch of Cl on Si"], "agreement": "rev-vdW-DF2's wavenumbers lie a mean 3.4% below r²SCAN+rVV10's. PBEsol's wavenumbers lie a mean 4.9% below r²SCAN+rVV10's.", "positions_Å": "Si1 1.78 -0.01 14.00; Si5 1.78 3.08 13.97; H119 1.77 -0.04 15.48; Cl120 1.78 3.08 16.04"}, "difference_spectrum": {"about": "r²SCAN+rVV10's harmonic spectrum of the moving groups alone, after the step less before, for a field along the normal, with Gaussian lines 20 cm⁻¹ wide at half height. These are its largest peaks above 950 cm⁻¹ that come from the bands given, each as the km/mol of one line of the same height. A band that only shifts makes a loss beside a gain, though one of the two can be too low or too weak to be listed. Gases aren't included. Nor are any groups that were held, whose intensities can change by as much or more, as an adsorbate screens or turns them.", "peaks": [{"per_cm": 2193, "mostly": "Si–H stretch of SiH on three C"}]}, "notes": ["No bands were calculated after the step, where the reacting site has only bare atoms."], "run_times": ["r²SCAN+rVV10 relaxation in VASP, after a rough warm-up in PBEsol (120 atoms): 751 s on 32 vCPUs (Intel Xeon).", "r²SCAN+rVV10 force constants and dipole derivatives by finite differences in VASP, after a rough warm-up in PBEsol (120 atoms): 4,846 s on 32 vCPUs (AMD EPYC).", "r²SCAN+rVV10 forces in two fields along the normal in VASP, after a rough warm-up in PBEsol (120 atoms): 907 s on 32 vCPUs (AMD EPYC).", "rev-vdW-DF2 relaxation in VASP, after a rough warm-up in PBEsol (120 atoms): 477 s on 16 vCPUs (AMD EPYC).", "rev-vdW-DF2 force constants and dipole derivatives by finite differences in VASP, after a rough warm-up in PBEsol (120 atoms): 4,623 s on 16 vCPUs (AMD EPYC).", "rev-vdW-DF2 forces in two fields along the normal in VASP, after a rough warm-up in PBEsol (120 atoms): 666 s on 16 vCPUs (AMD EPYC).", "PBEsol relaxation in VASP, after a rough warm-up in PBEsol (120 atoms): 556 s on 16 vCPUs (AMD EPYC).", "PBEsol force constants and dipole derivatives by finite differences in VASP, after a rough warm-up in PBEsol (120 atoms): 2,333 s on 16 vCPUs (Intel Xeon).", "PBEsol Born charges by perturbation theory in VASP, after a rough warm-up in PBEsol (120 atoms): 2,081 s on 16 vCPUs (AMD EPYC).", "PBEsol forces in two fields along the normal in VASP, after a rough warm-up in PBEsol (120 atoms): 405 s on 16 vCPUs (Intel Xeon)."]}